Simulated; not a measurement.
{"formula": "La2MgCo2", "space_group": "Immm", "property": "relaxed structure and formation energy", "method": {"name": "r²SCAN", "program": "dft", "known_error": "On magnetic metals in our tests, it missed measured formation enthalpies by 0.08 eV per atom and volumes by 2% on average. Its competing phases and elements may have used any of our builds. Put on one zero, their energies agreed within 0.13 meV per atom in nine of ten, but about one magnetic run in fifty ended in another state."}, "notes": ["A learned potential took the relaxation's first steps, and DFT finished it. No distortion of lower symmetry was looked for, except any that an order of spins or orbitals brings, so the crystal may be unstable against one.", "The hull is built from a list of measured and predicted phases of these elements, in the same method. Most of those were relaxed by a learned potential and then loosely by DFT, which in a few left the potential's cell as it was.", "In our tests the cohesive energies of 22 transition metals missed by 0.4 eV per atom on average, and a compound carries its elements' errors in proportion.", "The states at the Fermi level are averaged over about 0.1 eV.", "The formation energy is relative to double hcp La, hcp Mg and ferromagnetic fcc Co (lower in r²SCAN than its usual form).", "r²SCAN puts the magnetic metals Cr, Fe and Co too low in energy beside many of their compounds, so one that has been made can seem unstable, most of all where that element is among its competing phases. In our tests, the formation energies of CoSb, Co₂P, Zr₂Co, HfCo₂, FeGe, FeSi and Cr₃Si lay about 0.1 to 0.2 eV per atom above measured ones, but those of Pt's alloys with Cr or Fe (CrPt₃, FePt, FePt₃ and Fe₃Pt) lay about as far below.", "r²SCAN can give a metal moments that are too large, or that the real one lacks, and can choose the wrong order."], "caution": "Some of these results are doubtful; see the notes after them.", "values": {"formation_energy_eV_per_atom": 0.051, "energy_above_hull_meV_per_atom": 138, "cohesive_energy_eV_per_atom": 3.75, "band_gap_eV": 0.0, "states_at_fermi_level_per_eV_per_atom": 0.48, "unenhanced_sommerfeld_coefficient_mJ_per_K2_per_mol_of_atoms": 1.13, "density_g_per_cm3": 6.08, "volume_Å3_per_atom": 22.95, "magnetic_order": "antiferromagnetic", "kind_of_order_is_decided_in_this_method": true, "net_moment_μB_per_formula_unit": 0.0, "dimensions_of_bonding": 3, "is_polar": false, "nearest_neighbours_Å": {"Co–Co": 2.24, "Mg–Co": 2.86, "La–Co": 3.07}, "neighbours": {"La": "6 Co (4 at 3.07 and 2 at 3.19 Å), 4 Mg (2 at 3.43 and 2 at 3.45 Å) and 5 La (1 at 3.62 and 4 at 3.76 Å)", "Mg": "4 Co at 2.86 Å and 8 La (4 at 3.43 and 4 at 3.45 Å)", "Co": "1 Co at 2.24 Å, 2 Mg at 2.86 Å and 6 La (4 at 3.07 and 2 at 3.19 Å)"}, "lowest_mixture_of_other_formulas": [{"formula": "LaCo", "space_group": "P6_3/mmc", "share_of_atoms": 0.6, "formation_energy_eV_per_atom": -0.07, "structure_is_from": "our own calculations"}, {"formula": "LaMg3", "space_group": "Fm-3m", "share_of_atoms": 0.267, "formation_energy_eV_per_atom": -0.152, "structure_is_from": "the Materials Project"}, {"formula": "LaCo3", "space_group": "R-3m", "share_of_atoms": 0.133, "formation_energy_eV_per_atom": -0.036, "structure_is_from": "Alexandria"}], "energy_above_that_mixture_meV_per_atom": 138}, "structure": {"cell": {"a": 4.411, "b": 5.869, "c": 8.865}, "sites": [["La", "4i", 0, 0, 0.2957], ["Mg", "2b", 0, 0.5, 0.5], ["Co", "4g", 0, 0.3095, 0]], "relaxed_in": "r²SCAN", "before_relaxation": {"source": "a guess, made by putting other elements into a known structure and scaling its cell", "space_group": "Immm", "cell": {"a": 4.318, "b": 5.825, "c": 8.494}, "sites": [["La", "4i", 0, 0, 0.2917], ["Mg", "2b", 0, 0.5, 0.5], ["Co", "4g", 0, 0.3028, 0]]}}, "notes_on_the_results": {"notes": ["Another structure of this formula, one from Alexandria in space group Cmmm, lies 83 meV per atom below the crystal. That structure has a formation energy of −0.032 eV per atom and 24.6 Å³ per atom, and is listed with 5 atoms in its primitive cell. On its own mesh of k-points, that structure's gap is zero in r²SCAN.", "In its magnetic order, a distortion strains the crystal by up to 2.0% and shifts atoms by up to 0.09 Å, which is averaged out in the structure that is given."]}, "run_times": {"relaxation_and_ground_state": ["The learned potential PET-OMat, first guess at the structure, which DFT may not use (5 atoms): 7 s on 4 vCPUs (AMD EPYC).", "r²SCAN single point, 7 runs: from 5 s (5 atoms, 256 k-points, light settings) to 37 s (5 atoms, 768 k-points, spin-polarised) on 4 vCPUs, summing to 2.1 min.", "r²SCAN single point, 8 runs (10 atoms, spin-polarised): from 5 s (128 k-points, light settings) to 21 s (384 k-points) on 16 vCPUs (AMD EPYC), summing to 76 s.", "r²SCAN relaxation, 2 runs (spin-polarised): 23 s (5 atoms, 432 k-points, 10 steps) and 27 s (10 atoms, 192 k-points, 7 steps) on 16 vCPUs (AMD EPYC).", "r²SCAN single point with band energies (10 atoms, 384 k-points, bands at 295 k-points, spin-polarised): 58 s on 16 vCPUs (AMD EPYC).", "Together these used 58 vCPU-minutes."]}}